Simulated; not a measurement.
{"formula": "ZnCr2S4", "space_group": "Fd-3m", "property": "surface energy and band edges", "of": {"face": "(1 1 1)", "termination": "half a plane of Cr, with Zn at 0.72 Å beneath it as cut"}, "method": {"name": "r²SCAN on a slab, with HSE06 for the band edges that are marked so", "program": "dft"}, "notes": ["The cut leaves half of one plane on each side, and a face that ends in a whole plane can have very different values.", "The cut breaks 6.9 Cr–S (2.41 Å) and 4.6 Zn–S (2.33 Å) bonds per nm², for the two new faces together.", "The slab is bare and stoichiometric. A learned potential (PET-OMat) chose its cut and starting positions, from which r²SCAN relaxed it, with its middle held.", "The remaining notes are on the crystal's structure and ground state.", "r²SCAN can choose the wrong magnetic order, or give one to a crystal that really has none."], "caution": "Some of these results are doubtful; see the notes after them.", "structure": {"origin_choice": 2, "cell": {"a": 10.004}, "sites": [["Zn", "8a", 0.125, 0.125, 0.125], ["Cr", "16d", 0.5, 0.5, 0.5], ["S", "32e", 0.2596, 0.2596, 0.2596]], "relaxed_in": "r²SCAN", "starting_structure": "a measured one from the Crystallography Open Database", "slab": {"atoms": 84, "thickness_A": 17.3, "surface_cell": {"a": 7.07, "b": 12.25, "gamma": 90.0}}}, "values": {"surface_energy_J_per_m2": null, "ionisation_energy_eV": null, "electron_affinity_eV": null}, "ground_state": {"method": "r²SCAN", "program": "dft", "energy_above_hull_meV_per_atom": 0, "magnetic_order": "ferromagnetic"}, "notes_on_the_results": {"notes": ["The slab, or the cell that it's set against, may not have kept the crystal's state of spins and orbitals, since the slab has under a quarter of that cell's gap. So its figures are unreliable, and none is given as a value.", "The remaining notes are on the crystal's structure and ground state.", "The gap depends on the magnetic order: on the k-points of the final runs in r²SCAN, an order with opposed spins at +1.5 meV per Cr has a gap about 0.7 eV wider than the given order's.", "Without a U, the gap in r²SCAN of a compound with moments on an open d shell can be several times too narrow."], "on_the_method": {"known_error": "None applies, since it gives no value."}}, "run_times": {"this_property": ["The learned potential PET-OMat, first guess at the structure, which DFT may not use (14 atoms): 10 s on 4 vCPUs (AMD EPYC).", "The learned potential PET-OMat, screening and relaxations of candidate slabs, 4 runs: from 71 s (at most 96 atoms, 1 face) to 3.3 min (at most 200 atoms, 1 face) on 16 vCPUs (Intel Xeon), summing to 8.6 min.", "r²SCAN single point, 20 runs (spin-polarised): from 23 s (42 atoms, 6 k-points, cell with vacuum) to 8.3 min (112 atoms, 32 k-points, cell with vacuum) on 16 vCPUs (AMD EPYC), summing to 47 min.", "r²SCAN single point, 2 runs (14 atoms, spin-polarised): 26 s (112 k-points) and 27 s (96 k-points) on 4 vCPUs (AMD EPYC).", "r²SCAN single point, 2 runs (14 atoms, spin-polarised): 29 s (120 k-points) and 1.9 min (832 k-points) on 4 vCPUs.", "r²SCAN single point (28 atoms, 56 k-points, spin-polarised): 26 s on 16 vCPUs (AMD EPYC).", "r²SCAN single point (28 atoms, 480 k-points, spin-polarised): 8 s on one H100 GPU.", "r²SCAN relaxation in a fixed cell, 7 runs (spin-polarised, cell with vacuum): from 69 s (42 atoms, 12 k-points, 6 steps) to 5.9 min (112 atoms, 8 k-points, 6 steps) on 16 vCPUs (AMD EPYC), summing to 21 min.", "r²SCAN single point with band energies, 2 runs (bands at 14 k-points, spin-polarised, cell with vacuum): 1.9 min (70 atoms, 12 k-points) and 8.8 min (112 atoms, 8 k-points) on 16 vCPUs (AMD EPYC).", "r²SCAN single point with band energies, 2 runs (14 atoms, bands at 1 k-point, spin-polarised): 8 s (3×3×3 k-mesh) and 9 s (4×4×4 k-mesh) on 4 vCPUs (AMD EPYC).", "HSE06 single point with band energies (14 atoms, 3×3×3 k-mesh, bands at 1 k-point, spin-polarised): 18 s on 16 vCPUs (AMD EPYC).", "HSE06 single point, 3 runs (6 k-points, spin-polarised, cell with vacuum): from 4.5 min (42 atoms) to 20 min (84 atoms) on 16 vCPUs (AMD EPYC), summing to 35 min.", "Together these used 33 vCPU-hours and 8 s of an H100.", "These runs were for 6 cuts of its faces together."]}}